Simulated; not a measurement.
{"formula": "Li3CuP3", "space_group": "C2/m", "property": "electric field gradients and quadrupole couplings", "method": {"name": "r²SCAN", "program": "dft", "known_error": "In our tests on 74 crystals, 83 quadrupole couplings of various elements lay typically 10% from the measured ones, and within 25% four times in five, though small ones can be far off."}, "notes": ["The gradients are for atoms at rest. Vzz is the tensor's principal value of largest size. A coupling is the size of eQVzz/h, for the isotope's tabulated quadrupole moment Q (Stone, IAEA, INDC(NDS)-0833, 2021). A site's number counts its element's sites in the structure's order."], "caution": "Some of these results are doubtful; see the notes after them.", "structure": {"cell": {"a": 9.493, "b": 3.928, "c": 12.04, "beta": 111.51}, "sites": [["Li", "4i", 0.018, 0, 0.3693], ["Li", "4i", 0.1013, 0, 0.9166], ["Li", "4i", 0.2412, 0, 0.2256], ["Cu", "4i", 0.2557, 0, 0.5923], ["P", "4i", 0.3797, 0, 0.452], ["P", "4i", 0.3927, 0, 0.9226], ["P", "4i", 0.4644, 0, 0.769]], "relaxed_in": "r²SCAN", "starting_structure": "a guess, made by putting other elements into another crystal's structure, and relaxing or resizing it with learned potentials"}, "values": {"sites": {"Li1": {"Vzz_1e21_V_per_m2": 0.05, "asymmetry": 0.79, "isotope": "7Li", "quadrupole_coupling_size_MHz": 0.049, "highest_NQR_line_MHz": 0.027}, "Li2": {"Vzz_1e21_V_per_m2": -0.07, "asymmetry": 0.32, "isotope": "7Li", "quadrupole_coupling_size_MHz": 0.072, "highest_NQR_line_MHz": 0.036}, "Li3": {"Vzz_1e21_V_per_m2": 0.07, "asymmetry": 0.94, "isotope": "7Li", "quadrupole_coupling_size_MHz": 0.064, "highest_NQR_line_MHz": 0.036}, "Cu": {"Vzz_1e21_V_per_m2": -1.67, "asymmetry": 0.72, "Vzz_axis": "towards a neighbouring P", "isotope": "63Cu", "quadrupole_coupling_size_MHz": 8.88, "highest_NQR_line_MHz": 4.81}, "P1": {"Vzz_1e21_V_per_m2": 5.02, "asymmetry": 0.05}, "P2": {"Vzz_1e21_V_per_m2": 6.97, "asymmetry": 0.76}, "P3": {"Vzz_1e21_V_per_m2": 9.1, "asymmetry": 0.0}}}, "ground_state": {"method": "r²SCAN", "program": "dft", "energy_above_hull_meV_per_atom": 10, "magnetic_order": "none"}, "notes_on_the_results": {"notes": ["By Löwdin's projections, Cu's d orbitals hold 9.72 electrons, and dxy + dx²−y² − (dxz + dyz)/2 − dz² is 0.00, with z along the axis of Vzz. These counts move charge from anions to cations, so they compare only between sites with like neighbours, and to about 0.03 electron. A positive imbalance makes Vzz more positive, but uneven p orbitals, which aren't counted, often outweigh it.", "At Li1, Li2, Li3, P1, P2 and P3, a coarser mesh of k-points may change the gradient by up to a quarter, or by 0.04 × 10²¹ V/m² where it is small.", "Where the asymmetry is near 1, Vzz's sign and axis say little."]}, "run_times": {"this_property": ["r²SCAN single point with electric field gradients, 2 runs (14 atoms): 10 s (432 k-points) and 24 s (972 k-points) on 16 vCPUs (Intel Xeon).", "r²SCAN single point (14 atoms, 432 k-points): 17 s on 16 vCPUs (Intel Xeon).", "Together these used 14 vCPU-minutes."]}}